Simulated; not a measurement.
{"formula": "Ca2CuGa3", "space_group": "Cm", "property": "electric field gradients and quadrupole couplings", "method": {"name": "r²SCAN", "program": "dft", "known_error": "In our tests on 74 crystals, 83 quadrupole couplings of various elements lay typically 10% from the measured ones, and within 25% four times in five, though small ones can be far off."}, "notes": ["The gradients are for atoms at rest. Vzz is the tensor's principal value of largest size. A coupling is the size of eQVzz/h, for the isotope's tabulated quadrupole moment Q (Stone, IAEA, INDC(NDS)-0833, 2021). A site's number counts its element's sites in the structure's order."], "values": {"sites": {"Ca1": {"Vzz_1e21_V_per_m2": 1.02, "asymmetry": 0.3, "isotope": "43Ca", "quadrupole_coupling_size_MHz": 1.01, "highest_NQR_line_MHz": 0.214}, "Ca2": {"Vzz_1e21_V_per_m2": 1.01, "asymmetry": 0.16, "isotope": "43Ca", "quadrupole_coupling_size_MHz": 0.995, "highest_NQR_line_MHz": 0.213}, "Cu": {"Vzz_1e21_V_per_m2": 2.29, "asymmetry": 0.12, "Vzz_axis": "along c (towards a neighbouring Ga)", "isotope": "63Cu", "quadrupole_coupling_size_MHz": 12.2, "highest_NQR_line_MHz": 6.1}, "Ga1": {"Vzz_1e21_V_per_m2": 3.77, "asymmetry": 0.02, "isotope": "69Ga", "quadrupole_coupling_size_MHz": 15.6, "highest_NQR_line_MHz": 7.8}, "Ga2": {"Vzz_1e21_V_per_m2": 3.93, "asymmetry": 0.65, "isotope": "69Ga", "quadrupole_coupling_size_MHz": 16.3, "highest_NQR_line_MHz": 8.68}, "Ga3": {"Vzz_1e21_V_per_m2": 6.34, "asymmetry": 0.37, "isotope": "69Ga", "quadrupole_coupling_size_MHz": 26.2, "highest_NQR_line_MHz": 13.4}}}, "structure": {"cell": {"a": 10.512, "b": 4.372, "c": 7.216, "beta": 132.99}, "sites": [["Ca", "2a", 0, 0, 0], ["Ca", "2a", 0.0935, 0, 0.5946], ["Cu", "2a", 0.3802, 0, 0.5711], ["Ga", "2a", 0.3845, 0, 0.1989], ["Ga", "2a", 0.7006, 0, 1.0043], ["Ga", "2a", 0.7188, 0, 0.4093]], "relaxed_in": "r²SCAN", "starting_structure": "a calculated one from the Alexandria database"}, "ground_state": {"method": "r²SCAN", "program": "dft", "energy_above_hull_meV_per_atom": 0, "magnetic_order": "none"}, "notes_on_the_results": {"notes": ["By Löwdin's projections, Cu's d orbitals hold 9.72 electrons, and dxy + dx²−y² − (dxz + dyz)/2 − dz² is −0.02, with z along the axis of Vzz. These counts move charge from anions to cations, so they compare only between sites with like neighbours, and to about 0.03 electron. A positive imbalance makes Vzz more positive, but uneven p orbitals, which aren't counted, often outweigh it.", "At Ca1, Ca2, Ga1, Ga2 and Ga3, a coarser mesh of k-points may change the gradient by up to a quarter, or by 0.04 × 10²¹ V/m² where it is small."]}, "run_times": {"this_property": ["r²SCAN single point with electric field gradients, 2 runs (6 atoms): 29 s (1,620 k-points) and 53 s (3,456 k-points) on 16 vCPUs (AMD EPYC).", "r²SCAN single point (6 atoms, 768 k-points): 60 s on 4 vCPUs (AMD EPYC).", "Together these used 26 vCPU-minutes."]}}